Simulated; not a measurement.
{"formula": "YB3O6", "space_group": "Ibam", "property": "point defect", "of": {"defect": "V on Y's site"}, "method": {"name": "r²SCAN supercell at one k-point, searched from several starting structures in PBEsol, relaxed in VASP, given its energies by single points in our DFT code, corrected for its size, and set against HSE06's band edges", "program": "VASP 6.6.1 for the supercells' structures, with our DFT code for their energies, our DFT code for the band edges and the permittivity, and pydefect 0.10.1 for the correction", "known_error": "Twenty-nine levels of Ti to Cu, nearly all in tetrahedral semiconductors, were 0.2 eV from measured ones on average, but both in gaps of over 3.5 eV were 0.8 too high; formation energies were 0.5 eV off for Schottky and Frenkel pairs, nearly all in halides, and a like calculation of neutral oxygen vacancies was 0.8 eV off. All those tests but the oxygen vacancies' had VASP's energies for the supercells, and not our DFT code's. The cells weren't relaxed again in our DFT code, which would usually change the energies only slightly. A capture's relaxation and emission peak are more sensitive to that."}, "notes": ["Charges from +2 to −2 were calculated, in a supercell of 80 atoms whose images lie 9.8 Å apart. There, at one mean-value k-point, away from Γ, VASP relaxed 31 defect structures with PBEsol, and then, with r²SCAN, the best at each charge that the defect held. A relaxation stops, often at its first step in the second functional, once it is predicted to gain under 4 meV more in the first or 8 meV in the second, and that gain is counted. One that runs out of steps may have up to 50 meV left. The size correction (after Kumagai and Oba) uses a static permittivity of 7.4 to 8.9 by axis.", "Where V has a partly filled d or f shell, its levels are less sure, since r²SCAN misplaces such a shell.", "The remaining notes are on the crystal's structure and ground state.", "The gap in r²SCAN is typically 20 to 30% too narrow, by our tests."], "caution": "Some of these results are doubtful; see the notes after them.", "structure": {"cell": {"a": 6.062, "b": 8.327, "c": 7.759}, "sites": [["Y", "4a", 0, 0, 0.25], ["B", "4b", 0.5, 0, 0.25], ["B", "8j", 0.1199, 0.3142, 0], ["O", "8j", 0.0664, 0.1588, 0], ["O", "16k", 0.1529, 0.3997, 0.1519]], "relaxed_in": "r²SCAN", "starting_structure": "a calculated one from the Materials Project"}, "values": {"host_band_gap_eV": 6.93, "stable_charges": [2, 1, 0, -1], "transition_levels": [{"charges": "+2/+1", "above_valence_band_eV": 0.38, "below_conduction_band_eV": 6.55}, {"charges": "+1/0", "above_valence_band_eV": 1.47, "below_conduction_band_eV": 5.46}, {"charges": "0/-1", "above_valence_band_eV": 3.61, "below_conduction_band_eV": 3.32}], "formation_energy_with_fermi_level_at_valence_band_top_eV": {"+2": 0.29, "+1": 0.67, "0": 2.14, "-1": 5.75, "-2": 13.38}, "formation_energy_with_fermi_level_in_mid_gap_eV": 2.14, "growth_for_these_energies": {"favours_the_defect": "most", "chemical_potentials_from_elements_at_0_K_eV": {"V": -1.12, "Y": -4.81}, "in_equilibrium_with": ["solid YBO₃ from the Materials Project", "solid VBO₃ from the Materials Project"]}, "unpaired_electrons": {"+2": 0, "+1": 1, "0": 2, "-1": 3}, "capture_of_a_carrier": {"charge_before": -1, "captures": "hole", "zero_phonon_line_eV": 3.61, "relaxation_energy_eV": 1.16, "mean_phonon_energy_meV": 82, "huang_rhys_factor": 14.2, "classical_barrier_to_nonradiative_capture_eV": 1.3, "emission_peak_if_radiative_eV": 2.45, "emission_width_at_300_K_eV": 0.76}}, "ground_state": {"method": "r²SCAN", "program": "our DFT code", "energy_above_hull_meV_per_atom": 0, "magnetic_order": "none"}, "notes_on_the_results": {"notes": ["Aligned by the mean electrostatic potential, HSE06's valence-band top lies 0.90 eV below r²SCAN's, and its conduction-band bottom 0.40 eV above r²SCAN's, whose gap is 5.63 eV with the supercell's settings. Unless it is said below, a deep level stays put while those edges move, so its depth changes by that edge's shift.", "The formation energies and levels are from single points in our DFT code with r²SCAN, at the same k-point, on the structures that VASP relaxed: the perfect cell's and the defect's at charges of +2, +1, 0, −1 and −2. The elements' energies are our DFT code's too, as the chemical potentials are. The structures, the spins, the orbitals that decide which states count and the relaxation that follows a capture are VASP's. So are r²SCAN's own gap and band edges above, and the energy by which the perfect crystal traps a carrier, which therefore compares only roughly with the energies here.", "At a charge of +2, it has 6 O at 1.83 to 2.13 Å, where Y had 8 O at 2.39 Å (of which 2 O are now 2.69 to 2.72 Å away). At a charge of +1, with one unpaired electron and 83% of the atoms' spin on one V, it has 8 O at 2.14 to 2.35 Å, where Y had 8 O at 2.39 Å. At a charge of 0, with two unpaired electrons and 95% of the atoms' spin on one V, it has 7 O at 2.11 to 2.44 Å, where Y had 8 O at 2.39 Å (of which 1 O is now 3.00 Å away). At a charge of −1, with three unpaired electrons and 98% of the atoms' spin on one V, it has 6 O at 2.15 to 2.59 Å, where Y had 8 O at 2.39 Å (of which 2 O are now 2.64 to 2.87 Å away), and lies 0.3 Å off the site.", "At a charge of −1 the defect can capture a hole from the valence-band top, which frees 3.61 eV. The atoms then move, by 2.9 amu^½ Å in mass-weighted distance, and give 1.16 eV to phonons, so the emission peaks at 2.45 eV. Of that relaxation, 0.43 eV is the correction for the cell's size, mostly for the ions' polarisation beyond it. The motion and its forces are only those within the cell. By the forces that set off that motion, the phonons' mean energy is 82 meV, and so the Huang–Rhys factor is 14. That makes the band 0.72 eV wide at half its height in the cold, and 0.76 eV at 300 K. The two states' parabolas cross 1.3 eV up, which is the classical barrier to capture without light. Any error in HSE06's gap passes into these energies. Stiff modes rule the phonons' mean energy, so the Huang–Rhys factor is a lower bound. This isn't the light of a transition within V's own d or f shells, which wasn't calculated. The hole is taken from its band's edge, though by this method it first traps itself in this crystal, by 0.52 eV, which would lower the zero-phonon line by as much. In our tests in GaN, this method's emission peaks were 0.15 to 0.9 eV too low.", "O₂ is taken as no richer than at 1000 K and 1 bar, and all else is at 0 K. With the Fermi level less than 1.18 eV below the conduction-band bottom its energy is below zero, so it would form until it had pushed the Fermi level back.", "At a charge of −2, where it isn't stable, the last carriers may be the band's own, which only so small a cell holds near the defect. The level (+2/+1) lies inside r²SCAN's own valence band, and would leave the gap if it moved with that edge to HSE06's. By this method, the last hole at a charge of +2 is bound hardly more deeply, if at all, than one that traps itself in the perfect crystal, which gains 0.52 eV with its self-interaction avoided. So it may belong or pass to the host, and that charge may not be stable. Only the nearest neighbours are listed, so longer bonds may be left out. HSE06 often makes so wide a gap too narrow, by a few tenths of an eV or, in the widest, by over 2 eV, so levels may lie further from one edge or both than is given, and one just inside the true gap may be missed. The edges' error also passes into the formation energies of charged states, and of those with a shallow or localised carrier.", "Another form of this crystal is 1 meV per atom lower, so this one may be unstable to a distortion that this supercell can't hold.", "The remaining notes are on the crystal's structure and ground state.", "The crystal's relaxation began in space group C2/c with 20 atoms in the primitive cell, and ended within 0.03 Å of the higher symmetry of space group Ibam."]}, "run_times": {"this_property": ["Our DFT code, r²SCAN single point (20 atoms, 45 k-points): 13 s on 4 vCPUs (Intel Xeon).", "Our DFT code, r²SCAN single point (20 atoms, 6×6×6 k-mesh): 7 s on 16 vCPUs (AMD EPYC).", "Our DFT code, HSE06 single point with band energies (20 atoms, 3×3×3 k-mesh, bands at 1 k-point): 21 s on 16 vCPUs (AMD EPYC).", "Our DFT code, r²SCAN single point with band energies (20 atoms, 100 k-points, bands at 4 k-points): 10 s on 4 vCPUs (Intel Xeon).", "Our DFT code, r²SCAN DFPT Γ-point phonons, permittivity and Born charges with their ground state (20 atoms, 45 k-points, further k-points of its own for the field's response): 19 s on 16 vCPUs (AMD EPYC).", "pydefect, finite-size charge corrections, 28 runs: 2 to 3 s each on 4 vCPUs (AMD EPYC), summing to 70 s.", "Our DFT code, r²SCAN single point, 6 runs (80 atoms, 1 k-point): from 21 s (charged cell) to 95 s (spin-polarised) on 4 vCPUs (Intel Xeon), summing to 5.3 min.", "Its runs, timed or not, include those on the perfect crystal, and any on an element, but not those behind its hull of competing phases."]}}